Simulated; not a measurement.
{"formula": "Rb3SbH2", "space_group": "P-1", "property": "orbital make-up of the electronic states", "method": {"name": "r²SCAN+rVV10, with Löwdin's projections of the states", "program": "our DFT code", "known_error": "In our tests on 61 crystals, our DFT code and VASP agreed within 0.05 eV on a centre and 1 point on a share nine times in ten, but another choice of orbitals often changes a share by 10 to 60% of itself, and typically moves a centre by 0.1 eV, or by 0.3 for an early metal's d and 0.7 for a metal's p."}, "notes": ["Our DFT code projects the states on free atoms' orbitals, made orthogonal by Löwdin's method, and our own script averages over energy, so counts and shares are approximate.", "A shell's centre is the mean energy of the middle 80% of its filled states, over all its element's atoms, and its marks are the means around their 10% and 90% points. Its count includes its share of the bonds, so a formally empty shell has one too.", "Energies are from the valence-band top, and states are counted down to −12 eV, or −17 for Rb 4p, Sb 5s and Sb 5p. A shell may have gaps between its marks, so its centre is a mean and needn't be a level. Weight in a distant band can pull a mark far out, and the centre too.", "The shares of the highest filled and the lowest empty state are means over any states that are degenerate with them. Those within 0.3 eV can differ, since a flatter band nearby can outweigh that state.", "These states are calculated without spin–orbit coupling, which would split Rb 4p and Sb 5p.", "The remaining notes are on the crystal's structure and ground state.", "The gap in r²SCAN+rVV10 is typically 20 to 30% too narrow, by our tests."], "caution": "Some of these results are doubtful; see the notes after them.", "structure": {"cell": {"a": 4.889, "b": 5.752, "c": 13.694, "alpha": 93.73, "beta": 90.34, "gamma": 89.98}, "sites": [["Rb", "2i", 0.2465, 0.2638, 0.0926], ["Rb", "2i", 0.2488, 0.7891, 0.39], ["Rb", "2i", 0.2521, 0.6899, 0.6476], ["Sb", "2i", 0.2478, 0.2193, 0.8176], ["H", "2i", 0.2498, 0.277, 0.4678], ["H", "2i", 0.3955, 0.776, 0.1823]], "relaxed_in": "r²SCAN+rVV10", "starting_structure": "a calculated one from the Alexandria database"}, "values": {"filled_shells": {"Rb 4p": {"electrons_per_atom": 6.0, "centre_eV": -12.03, "lower_mark_eV": -12.5, "upper_mark_eV": -11.6}, "Sb 5s": {"electrons_per_atom": 1.7, "centre_eV": -7.83, "lower_mark_eV": -8.5, "upper_mark_eV": -3.2}, "Sb 5p": {"electrons_per_atom": 4.3, "centre_eV": -0.78, "lower_mark_eV": -3.4, "upper_mark_eV": -0.1}, "H 1s": {"electrons_per_atom": 1.3, "centre_eV": -2.92, "lower_mark_eV": -7.7, "upper_mark_eV": -2.0}}, "shares_within_0.3_eV_of_the_valence_band_top_percent": {"Sb 5p": 91, "H 1s": 1, "the rest": 9}, "shares_within_0.3_eV_of_the_conduction_band_bottom_percent": {"Sb 5p": 17, "H 1s": 13, "Sb 5s": 11, "the rest": 59}, "shares_of_the_highest_filled_state_percent": {"Sb 5p": 95, "the rest": 5}, "shares_of_the_lowest_empty_state_percent": {"Sb 5s": 16, "H 1s": 7, "Sb 5p": 4, "the rest": 73}}, "ground_state": {"method": "r²SCAN+rVV10", "program": "our DFT code", "energy_above_hull_meV_per_atom": 26, "magnetic_order": "none"}, "notes_on_the_results": {"notes": ["The highest energy at which Rb 4p holds most of the states is −11.58 eV, and the next band begins 2.95 eV above that.", "The rest of the states lies in shells that aren't named, such as most elements' outer s, or in no orbital, as between the atoms. At the conduction-band bottom it is so large that the named shells are a poor description. Most metals' empty p shells aren't projected on, so their neighbours' counts and shares take in part of that weight."]}, "run_times": {"this_property": ["Our DFT code, r²SCAN+rVV10 single point with density of states (12 atoms, 75 k-points, 480-point k-mesh for the density of states): 84 s on 16 vCPUs (Intel Xeon)."]}}